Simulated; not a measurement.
{"formula": "BaSe3", "space_group": "P2_12_12", "property": "spin–orbit splittings at the band edges", "method": {"name": "r²SCAN with spin–orbit coupling", "program": "dft", "known_error": "In our tests on 11 semiconductors with no atom heavier than tellurium, r²SCAN's split-off energies were typically 5% under the measured ones (in Carrier and Wei, arXiv:cond-mat/0403409), while its gaps are usually too narrow, and its spin splittings have had only one test against measurement (Sakano et al., arXiv:1205.3005)."}, "notes": ["The bands, and so the gap, were made self-consistent with spin–orbit coupling, with no atom moved.", "Coordinates of k are in the reciprocal axes of the conventional cell."], "caution": "Some of these results are doubtful; see the notes after them.", "values": {"r²SCAN_gap_without_the_coupling_eV": 0.69, "r²SCAN_gap_with_the_coupling_eV": 0.67, "valence_top_at": "near k = (0.33, 0.25, 0.5)", "conduction_bottom_at": "zone-boundary point k = (0, 0, 0.5)", "valence_spin_splitting_meV": 25, "conduction_spin_splitting_meV": 0, "conduction_spin_splitting_coefficient_α_eV_Å": 0.13}, "measured": ["Measured on BaSe3 (P-421m): band gap 1.6 eV (powder, optical absorption edge)."], "structure": {"cell": {"a": 8.625, "b": 10.476, "c": 5.327}, "sites": [["Ba", "2a", 0, 0, -0.0057], ["Ba", "2b", 0, 0.5, 0.0068], ["Se", "4c", 0.1711, 0.7814, 0.4207], ["Se", "4c", 0.2479, 0.7496, 0.9941], ["Se", "4c", 0.2421, 0.0021, 0.4829]], "relaxed_in": "r²SCAN+rVV10", "starting_structure": "a guess, made by putting other elements into another crystal's structure, and relaxing or resizing it with learned potentials"}, "ground_state": {"method": "r²SCAN+rVV10", "program": "dft", "energy_above_hull_meV_per_atom": 53, "magnetic_order": "none"}, "notes_on_the_results": {"notes": ["r²SCAN's gap with the coupling, 0.67 eV, is well under HSE06's with spin–orbit coupling, 1.16, which can make the spin splittings many times too large.", "Without the coupling, neither edge is a threefold level that lies clear of the other bands, so no split-off energy is given.", "Spins at the valence edge: the band's two branches lie 25 meV apart. The edge lies 0.193 Å⁻¹ from the zone-boundary point k = (0.5, 0, 0.5), where time reversal makes them meet, and 90 meV higher than the band there. That is more than the splitting, so the edge has been moved by something else, and no linear coefficient describes it. Close to that point the band's branches part by 2αk, with α of 0.25 eV Å along [1 0 0] and next to nothing across it, which doesn't count as the edge's.", "Spins at the conduction edge: the band's two branches lie within 1 meV of each other. Near the zone-boundary point k = (0, 0, 0.5) they part by 2αk, with a linear coefficient α of 0.13 eV Å along [0 0 1], 0.07 along [0 1 0], and next to nothing at right angles to both. The spins point towards the point or away from it, in a radial pattern, one way where k lies along [0 0 1] and the other way where it lies across that. Their component along any one axis makes up at most 77% of their squared length, with each direction of k weighted by its splitting squared. Rashba's pattern makes up 0% of the spins' squared length, with the same weights.", "The remaining notes are on the crystal's structure and ground state.", "The crystal lies 53 meV per atom above another structure of this formula, a measured one (COD 7221478) in space group P-42_1m.", "At its size, the gap in r²SCAN+rVV10 is typically 20 to 40% too narrow, by our tests, and can be under half the real one."]}, "run_times": {"this_property": ["r²SCAN single point, 2 runs (16 atoms): 18 s (24 k-points) and 34 s (90 k-points) on 4 vCPUs (AMD EPYC).", "r²SCAN single point with band energies, 2 runs (16 atoms, 54 k-points): 19 s (bands at 26 k-points) and 34 s (bands at 86 k-points) on 16 vCPUs (AMD EPYC).", "r²SCAN single point with band energies (16 atoms, 54 k-points, bands at 7 k-points): 36 s on 4 vCPUs (AMD EPYC).", "r²SCAN+SOC single point with band energies (16 atoms, 36 k-points, with a search for the band edges over many further k-points): 2.0 min on 16 vCPUs (AMD EPYC).", "Together these used 53 vCPU-minutes."]}}